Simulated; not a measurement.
{"what": "the Hf 4f and O 1s XPS lines at a defect", "defect": "Hf in place of In", "passivant": "H", "place": "3.7 Å into the bixbyite In₂O₃ from interface 1, bixbyite In₂O₃(001) under amorphous Al₂O₃", "stack": "amorphous Al₂O₃ on bixbyite In₂O₃(001)", "model": "The clean cell has 230 atoms and is 10.2 × 10.2 Å in the plane. It repeats 15 Å of bixbyite In₂O₃ and 12 Å of amorphous Al₂O₃, with no vacuum. The periodic stack has 15 Å of bixbyite In₂O₃(001), at its own lattice, and 12 Å of amorphous Al₂O₃, with two abrupt interfaces and no hydrogen. The glass was melted and quenched between the crystal's faces, with springs to keep the crystal whole, on the learned potential NEP89, and then annealed on the learned potential PET-MAD, while a restraint kept the layers from polarising along the normal. This one was chosen from 8 that r²SCAN relaxed, by their energies, gaps, built-in fields and odd coordinations. r²SCAN aged it by keeping whichever of 140 local disturbances lowered it, and relaxed its atoms and its period. It is one model of many possible local structures. The disorder of so small a cell leaves a built-in field of about 0.5 V/nm in the film, in HSE06, which shifts its levels with depth.", "method": "XPS binding energies by ΔSCF in VASP 6.6.1, with plane waves to 420 eV and PAW potentials, in the screened hybrid HSE06, the meta-GGA r²SCAN and the GGA PBEsol, each self-consistent. A binding energy is the total energy with one core electron taken from one atom, less the ground state's, with the atoms held. The valence electrons relax about the hole. The hole is spherical and has no spin, and the other core electrons are frozen, so there are no multiplets, spin–orbit splittings, satellites or widths. The structures were relaxed beforehand in our DFT code's HSE06. The runs have the one k-point (¼, ¼, ¼). The electron leaves the cell, and the hole's periodic images are removed by this study's own solution of Komsa and Pasquarello's model, with the layers' calculated optical permittivities. That leaves a lone hole at its nearest interface, with the thick layer on each side going on for ever, and with any layer of under 8.5 Å between them as it is. No layer has free carriers. The defect has the lowest form that a search found near its site, from starts that were built by rule or proposed by learned potentials. It's named as it was built, and its bonds show what it became. Only a few of the added and near atoms have a hole. Most near ones were picked for a bond to an added atom or for the largest change of their potential in our DFT code, so they aren't typical. Each charge has the spin that a search for lower electronic states found in our DFT code, and keeps it with the hole. Of the charges that stayed at the defect, those given are up to three that HSE06 has lowest as the Fermi level crosses the upper half of the gap of bixbyite In₂O₃, with the one at its top, and the neutral one of a bare O vacancy. None under −4 was tried, and those over +4 only for some impurities and added protons. The defect's own images are removed by that model too, with static permittivities, and its cell is lined up with the clean stack at the far atoms. The PAW files are Al_GW, H, Hf_sv_GW, In_d and O. VASP's warning from BRMIX comes once, as a charged cell's run starts from neutral atoms' densities, and is harmless there. Where mixing didn't settle, a run went on by direct minimisation, and any error from FEXCP is that first try's.", "known_errors": "Against measurements, this study's HSE06 values (r²SCAN's at metals) were off on average by 0.32 eV (28.4%) in 55 shifts of atoms at interfaces or defects (with the right sign in 50 of the 51 of 0.3 eV or more), 0.33 eV (12.1%) in 16 shifts between layers (with the right sign in 16 of the 16 of 0.3 eV or more) and 0.42 eV (42% of a typical shift of 1 eV) in 38 lines counted from another element's or from a metal's Fermi level. Our marks are 25% with nine right signs in ten for each of the first two groups, and 0.5 eV for the third. By those, the first misses. Without GeO₂'s values, whose miss led us to change Ge's PAW file, the first group was 0.29 eV (26.6%) off, and the first misses. 49 more measured values have no calculated one. A measured peak's assignment to a bonding is itself often inferred, and some were measured on another shell, as Ga's and Ge's 3d. Of the shifts in the first two groups, O's 12 were 0.50 eV (32.1%) off. As a test of the frozen core, HSE06's shifts between gas molecules were set against all-electron ΔSCF in PySCF: Hf 4f was, on average over 3 shifts, 0.29 eV (21%) too large; O 1s was, on average over 15 shifts, 0.02 eV (1%) off. In r²SCAN, a cell of twice the area moved six shifts in three clean stacks by up to 0.04 eV (4% of a shift of 1 eV), and a 4 × 4 mesh of k-points by up to 0.01. A shift between two layers includes this model's interface dipole. Its error can only be judged from the band offsets, which have the functional's own error too. Over this study's defects the size checks average 0.02, 0.03 and 0.07 eV at charges 0, ±1 and ±2 (about 9, 3 and 6% of the initial-state changes), though far-reaching forms have none. At ±3 and ±4, where few have one, the correction for the defect's images averages 0.4 eV (25%). No higher charge has one, so those are the least sure. ", "conventions": "A shift is positive where the binding energy is higher, and counts from a layer's mean line in the clean stack: O 1s from that of the bixbyite In₂O₃. A mean line is that of the layer's regular inner atoms, with their mean initial state and the mean screening of up to three of them. A shift's initial-state part is that of the core's Kohn–Sham level in the ground state, and its final-state part is the rest, which comes from how the hole is screened. Each binding energy is calculated as a difference from the same line in a gas, and put on an absolute scale by the measured O 1s at 539.9 eV in H₂O (as given in Huang, J. Chem. Theory Comput., 20, 7990, 2024). A shift uses no measured value. The valence edge of bixbyite In₂O₃ is its bulk's, at the layer's middle in the clean stack, in each functional's own bands, and a crystal's includes spin–orbit coupling. Its distance from this cell's last filled level is our DFT code's, with r²SCAN's for PBEsol. A measurement from the Fermi level is higher by that level's height over the edge. An IAO charge is an atom's charge in our DFT code's intrinsic atomic orbitals, in HSE06, without the hole. Atoms keep their numbers in the clean stack. A depth counts from the plane that divides two layers, which an interface's own atoms can lie on either side of. Interface 1 is bixbyite In₂O₃(001) under amorphous Al₂O₃. Interface 2 is bixbyite In₂O₃(001) over amorphous Al₂O₃. Added atoms follow the last. A change is an atom's binding energy with the defect, less its own in the clean stack. Places in Å count from the defect's centre, with z across the layers.", "mean_lines_of_the_clean_stack": [{"line": "O 1s", "layer": "bixbyite In₂O₃", "inner_atoms": 36, "of_which_a_hole_counts_in_the_mean": 3, "shift_eV": "the zero", "O 1s binding energy from the valence edge of bixbyite In₂O₃, eV": {"HSE06": 527.18, "r²SCAN": 527.84, "PBEsol": 528.2}, "standard_deviation_of_their_initial_state_shifts_in_PBEsol_eV": 0.05, "slope_of_the_layer's_initial_state_shifts_along_z_in_PBEsol_eV_per_nm": -0.09, "part of the line that is screening by the other layers, in the continuum model, eV": 0.02}, {"line": "O 1s", "layer": "amorphous Al₂O₃", "inner_atoms": 31, "of_which_a_hole_counts_in_the_mean": 3, "shift_eV": {"HSE06": 1.03, "r²SCAN": 1.11, "PBEsol": 1.05}, "O 1s binding energy from the valence edge of bixbyite In₂O₃, eV": {"HSE06": 528.22, "r²SCAN": 528.95, "PBEsol": 529.25}, "standard_deviation_of_their_initial_state_shifts_in_PBEsol_eV": 0.43, "slope_of_the_layer's_initial_state_shifts_along_z_in_PBEsol_eV_per_nm": -0.27, "part of the line that is screening by the other layers, in the continuum model, eV": -0.06}], "the_same_atoms_in_the_clean_stack": [{"atom": "O85", "place": "2.6 Å into the bixbyite In₂O₃ from interface 1", "bonds_angstrom": {"In40": 2.17, "In43": 2.207, "In41": 2.213, "In33": 2.222}, "iao_charge": -0.81, "O 1s shift, eV": {"HSE06": 0.07, "r²SCAN": 0.07, "PBEsol": 0.08}, "parts_of_PBEsol's_shift_eV": {"initial_state": 0.08, "final_state": 0.0}}, {"atom": "O98", "place": "2.4 Å into the bixbyite In₂O₃ from interface 1", "bonds_angstrom": {"In47": 2.114, "In38": 2.175, "In33": 2.18, "In43": 2.262}, "iao_charge": -0.82, "O 1s shift, eV": {"HSE06": 0.02, "r²SCAN": 0.03, "PBEsol": 0.04}, "parts_of_PBEsol's_shift_eV": {"initial_state": -0.04, "final_state": 0.08}}], "with_the_defect": [{"charge": "+2", "net_spin_moment_mu_B": 0, "Fermi levels at which our DFT code's HSE06 has it lowest of the charges that stayed at the defect, in eV over the valence edge of bixbyite In₂O₃ where that layer comes nearest, in a gap of 2.6 eV": [0.0, 2.6], "place": "3.6 Å into the bixbyite In₂O₃ from interface 1", "new_bonds_angstrom": {"O67–Hf231": 2.16, "O69–Hf231": 2.08, "O82–Hf231": 2.04, "O85–H232": 0.98, "O87–Hf231": 2.1, "O98–Hf231": 2.07, "O103–Hf231": 2.22}, "broken_bonds_angstrom": {"In41–O85": 2.83}, "atoms_with_a_hole": [{"atom": "Hf231", "which": "added", "place": "3.7 Å into the bixbyite In₂O₃ from interface 1", "bonds_angstrom": {"O82": 2.044, "O98": 2.072, "O69": 2.077, "O87": 2.099, "O67": 2.16, "O103": 2.217}, "iao_charge": 1.64, "Hf 4f binding energy from the valence edge of bixbyite In₂O₃, less that of gaseous HfF₄ from the vacuum, eV": {"HSE06": -10.88, "r²SCAN": -10.2, "PBEsol": -10.07}}, {"atom": "O85", "which": "bonded to the added H", "place": "2.8 Å into the bixbyite In₂O₃ from interface 1", "bonds_angstrom": {"H232": 0.978, "In40": 2.274, "In43": 2.282, "In33": 2.301}, "iao_charge": -0.74, "O 1s shift, eV": {"HSE06": 2.6, "r²SCAN": 2.56, "PBEsol": 2.26}, "parts_of_PBEsol's_shift_eV": {"initial_state": 1.61, "final_state": 0.65}, "change_eV": {"HSE06": 2.53, "r²SCAN": 2.49, "PBEsol": 2.18}, "parts_of_PBEsol's_change_eV": {"initial_state": 1.53, "final_state": 0.65}}, {"atom": "O98", "which": "bonded to the added Hf", "place": "2.4 Å into the bixbyite In₂O₃ from interface 1", "bonds_angstrom": {"Hf231": 2.072, "In47": 2.154, "In33": 2.243, "In43": 2.407}, "iao_charge": -0.8, "O 1s shift, eV": {"HSE06": 0.97, "r²SCAN": 0.94, "PBEsol": 0.83}, "parts_of_PBEsol's_shift_eV": {"initial_state": 0.7, "final_state": 0.13}, "change_eV": {"HSE06": 0.94, "r²SCAN": 0.91, "PBEsol": 0.79}, "parts_of_PBEsol's_change_eV": {"initial_state": 0.74, "final_state": 0.05}}], "near_atoms_angstrom": {"H232": [-0.06, -1.47, 0.16], "Hf231": [0.06, 1.47, -0.16], "O103": [1.25, 0.24, 1.25], "O67": [-1.07, 0.27, -1.55], "O98": [-1.41, 0.77, 1.12], "O85": [-0.76, -1.84, 0.73], "O69": [1.57, 0.77, -1.4], "O81": [1.16, -2.04, -1.06], "In33": [-2.5, -0.67, -0.21], "In43": [-0.15, -0.66, 2.59], "In37": [2.66, -0.75, -0.12], "In30": [0.42, -0.74, -2.73], "O87": [1.11, 2.96, 0.88], "O82": [-0.97, 2.99, -1.05], "In40": [0.09, -3.72, -0.22], "In42": [2.68, 1.83, 1.95], "In31": [-2.49, 1.83, -2.41], "O100": [1.62, -4.44, 1.17], "O101": [-1.17, -4.67, 1.21]}, "PBEsol's initial-state changes of the near atoms' lines, with no hole, eV": {"O103 1s": 0.72, "O67 1s": 0.71, "O98 1s": 0.74, "O85 1s": 1.53, "O69 1s": 0.68, "O81 1s": 0.73, "In33 3d": 0.82, "In43 3d": 0.86, "In37 3d": 0.72, "In30 3d": 0.65, "O87 1s": 0.59, "O82 1s": 0.61, "In40 3d": 0.72, "In42 3d": 0.58, "In31 3d": 0.66, "O100 1s": 0.57, "O101 1s": 0.71}}], "agreement_of_the_functionals_on_the_changes": {"margin": 0.1, "all methods": {"on_each_atom's_sign": {"agree": 2, "disagree": 0}, "on_each_pair's_order": {"agree": 1, "disagree": 0}}, "r²SCAN against HSE06": {"on_each_atom's_sign": {"agree": 2, "disagree": 0}, "on_each_pair's_order": {"agree": 1, "disagree": 0}, "mean_difference": -0.035, "mean_absolute_difference_as_percent_of_the_mean_size": 2.0, "mean_absolute_difference_in_changes_between_atoms_as_percent_of_their_mean_size": 0.6}, "PBEsol against HSE06": {"on_each_atom's_sign": {"agree": 2, "disagree": 0}, "on_each_pair's_order": {"agree": 1, "disagree": 0}, "mean_difference": -0.25, "mean_absolute_difference_as_percent_of_the_mean_size": 14.4, "mean_absolute_difference_in_changes_between_atoms_as_percent_of_their_mean_size": 12.6}}, "median minutes for one hole on 32 CPUs, with each functional starting from the last one's orbitals": {"PBEsol": 2.5, "r²SCAN": 3.4, "HSE06": 22.3}, "run_times": ["single points of the ground state in VASP, in PBEsol, then r²SCAN, then HSE06, 2 runs (230 to 231 atoms): 2,446 to 2,770 s each on 32 vCPUs (AMD EPYC, Intel Xeon).", "single points with a core hole in VASP, in PBEsol, then r²SCAN, then HSE06, 11 runs (230 to 231 atoms): 1,158 to 4,786 s each on 32 vCPUs (AMD EPYC, Intel Xeon)."]}